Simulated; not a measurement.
{"title": "Infrared bands before and after a step. First ligand exchange, on hydroxylated monoclinic HfO₂(-111), with 2.3 terminal OH and 2.3 bridging OH per nm²: MoO₂Cl₂ binds at O–H and loses Cl as HCl", "sort": "first ligand exchange", "process": "Steps of this sort occur in a precursor's half-cycle of atomic layer deposition. These molecules and this surface are one of many combinations that were calculated for comparison, and need not be a working process.", "equation": "O–H* + MoO₂Cl₂ → O–MoO₂Cl* + HCl", "notation": "A star marks what is bound to the surface.", "surface": "hydroxylated monoclinic HfO₂(-111), with 2.3 terminal OH and 2.3 bridging OH per nm²", "molecules": ["MoO₂Cl₂, dichlorodioxomolybdenum", "HCl, hydrogen chloride"], "series": [{"series": "on several surfaces: MoO₂Cl₂ binds at X–H and loses Cl as HCl", "what_changes": "the surface", "here": "hydroxylated monoclinic HfO₂(-111), with 2.3 terminal OH and 2.3 bridging OH per nm²"}, {"series": "on hydroxylated monoclinic HfO₂(-111), with 2.3 terminal OH and 2.3 bridging OH per nm²: a precursor of Mo binds at O–H and loses Cl as HCl", "what_changes": "the rest of the precursor", "here": "MoO₂Cl₂"}, {"series": "on hydroxylated monoclinic HfO₂(-111), with 2.3 terminal OH and 2.3 bridging OH per nm²: MoO₂Cl₂ loses one Cl after another, the first as it arrives from the gas", "what_changes": "the number of ligands already lost", "here": 0}], "method": {"structures": "The slab was cut from the bulk crystal, with 3 trilayers, of which the lowest is held. Water was split on it, at places that were sought with the learned potential PET-MAD and ranked in r²SCAN+rVV10. Its back has the same ending, which is held too. The cell has r²SCAN+rVV10's own lattice constants. A terminal OH can lean over to bridge two Hf at almost no change of energy, so an adsorbate can move it. On the like face of ZrO₂ every OH is bridging. A learned potential (or in a few steps a rule) proposed the step's product, and r²SCAN+rVV10 in our DFT code relaxed it and the surface before the step. Lower forms may exist. The periodic cell is 11.87 by 12.09 Å at 114°, with about 10 Å of vacuum along z. For this record each method relaxed all but the 45 held atoms again, in that same cell, by our quasi-Newton optimiser on VASP's forces, to 0.015 eV/Å unless a doubt says otherwise.", "dft": "Plane-wave PAW DFT in VASP 6.6.1, with a cutoff of 520 eV, the Γ point alone, Gaussian smearing of 0.01 eV, a dipole correction, and no spin unless a note says so. A value is r²SCAN+rVV10's unless it names another method.", "vibrations": "Each method's force constants are from central differences of its forces, at ±0.03 Å, or ±0.015 Å for an H on C, N, O, F or another H. Only the atoms whose positions are listed move: the added and the reacting groups, some other groups whose bond to H the step stretches, shortens or turns, and some of the atoms that hold them. The others are held in place, and atoms that a translation of the slab relates share their constants.", "bands": "A band gathers nearby modes with one assignment, and gives their summed intensity and their mean wavenumber, weighted by the intensities of r²SCAN+rVV10's modes. Another method's modes, and those with every moving H replaced by D, are matched by overlap, and left out where that is poor. Modes under 300 cm⁻¹ aren't given, nor the slab's own, nor most that are dark because like groups move out of phase. A band's coupling is the kinetic energy that the held neighbours would have as free masses, as a share of its own. It's stated from 4%, where the band is less sure, and the band is left out from 8%, or from 30% for a ligand's own motion. Some that are given still lie among the slab's own phonons, and would mix with them.", "assignments": "Our code makes the assignments, by each bond's share of the potential energy and the bends' kinetic energies. Shares are rough for bends, and for bonds in a ring or a bridge, so a name with a share under half is unsure too. “On” lists a group's bonded neighbours, and a dash says nothing of a bond's order. Symmetric and antisymmetric compare a bridge's bonds to like atoms, and otherwise the like bonds of the atom that is named first. A skeletal bend changes the directions of the named atom's bonds to heavy atoms. Its share is scaled down above 1100 cm⁻¹, where such motion is mostly recoil. A group is called hydrogen-bonded if its H points towards a C, N, O or F within 2.2 Å, and weakly so within 2.6 Å. Those limits are 2.3 and 2.9 Å for a heavier chalcogen or halogen, and 1.8 and 2.05 Å for a hydride. A force constant is the Cartesian one between the bond's two atoms, along the bond, and not a valence one.", "intensities": "An intensity is the usual double-harmonic one, per mole of cells, for only the named directions of the field. The normal one is from the slope of the whole cell's dipole, so it includes the slab's screening, and is that for a field in the vacuum. That slope is found from the forces in fields of ±0.1 V/Å in PBEsol, and otherwise from the displacements. The in-plane one sums both directions, from PBEsol's Born charges by perturbation theory, with no dipole correction. These are rough on so few k-points, and what their sum misses zero by is taken off the slab's own heavy atoms. ", "anharmonicity": "“With anharmonicity” is an estimate for stretches of H, which takes each bond as a Morse oscillator whose exponent is from DFT's forces at ±0.06 Å, with one exponent for all of a carbon's H. It's rough for hydrogen-bonded groups."}, "known_errors": ["Against 27 measured bands of groups on oxides and nitrides, mostly as powders or films, r²SCAN+rVV10's wavenumbers (with anharmonicity for stretches of H, and otherwise harmonic) are a median 1.5% off, or 27 cm⁻¹, with 11 too high. 25 are within 6%, and the worst is 9% off. Of 24 differences of 20 cm⁻¹ or more between like bands, 19 have the right sign, and their median error is 60%. 2 more measured bands couldn't be matched with a calculated one. 1 hadn't finished, and couldn't turn the verdict. That missed our marks, which were a median of 2.5%, nine in ten within 6%, four signs in five, and differences to 50%.", "Intensities weren't checked on surfaces. In 21 measured bands of 8 small gases, r²SCAN+rVV10's are a median 18% off, and lie between 0.7 and 1.6 times the measured ones, which are themselves unsure by 10 to 20%.", "On 10 structures, letting one more shell of atoms move moved the bands above 1200 cm⁻¹ by a median of under 0.1% (at most 0.9%), and moved or split the lower ones by a median 0.7% (at most 7.4%). The former's intensities of over 10 km/mol changed by a median of under 1% (at most 87%).", "On 10 structures, a cutoff of 800 eV with finer grids (or on a metal a finer k-mesh and semicore shells) moved the bands above 1200 cm⁻¹ by a median 0.4% (at most 0.9%), and moved or split the lower ones by a median 0.2% (at most 2.1%). The former's intensities of over 10 km/mol changed by a median 3% (at most 25%).", "Wavenumbers are unscaled, and are for this one structure at rest, with its periodic images moving in phase. Overtones, Fermi resonances, line widths, temperature, other conformers and sites, and coupling to groups that are held are all left out."], "before_the_step": {"moving_atoms": "HfH₃O₄", "modes_given": "10 of 24", "bands": [{"assignment": "O–H stretch of OH on Hf", "at": "O121", "modes": 1, "harmonic_per_cm": {"r²SCAN+rVV10": 3809, "rev-vdW-DF2": 3684, "PBEsol": 3704}, "with_anharmonicity_per_cm": 3623, "harmonic_with_D_per_cm": 2772, "bond_Å": {"r²SCAN+rVV10": 0.961, "rev-vdW-DF2": 0.972, "PBEsol": 0.972}, "force_constant_eV_per_Å2": 49.7}, {"assignment": "O–H stretch of hydrogen-bonded OH on two Hf", "at": "O115 O116", "modes": 2, "harmonic_per_cm": {"r²SCAN+rVV10": 3110, "rev-vdW-DF2": 2947, "PBEsol": 2684}, "with_anharmonicity_per_cm": 2811, "harmonic_with_D_per_cm": 2269, "bond_Å": {"r²SCAN+rVV10": 0.997, "rev-vdW-DF2": 1.012, "PBEsol": 1.03}, "force_constant_eV_per_Å2": 34.0, "hydrogen_bond": "1.73 Å from H to O"}, {"assignment": "bend of OH on two Hf", "at": "O115 O116", "modes": 2, "harmonic_per_cm": {"r²SCAN+rVV10": 1084, "rev-vdW-DF2": 1075, "PBEsol": 1139}, "range_per_cm": [1081, 1089], "harmonic_with_D_per_cm": 786, "normal_intensity_km_per_mol": {"r²SCAN+rVV10": 2.0, "rev-vdW-DF2": 1.4, "PBEsol": 0.7}}, {"assignment": "bend of OH on two Hf", "at": "O115 O116", "modes": 2, "harmonic_per_cm": {"r²SCAN+rVV10": 936, "rev-vdW-DF2": 939, "PBEsol": 1015}, "range_per_cm": [923, 943], "harmonic_with_D_per_cm": 679}, {"assignment": "bend of OH on Hf", "at": "O121", "share_percent": 79, "modes": 1, "harmonic_per_cm": {"r²SCAN+rVV10": 693, "rev-vdW-DF2": 682, "PBEsol": 689}}, {"assignment": "torsion of OH on Hf", "at": "O121", "share_percent": 63, "mixed_with": "motion of the slab's own bonds (24%)", "coupling_percent": 5, "modes": 1, "harmonic_per_cm": {"r²SCAN+rVV10": 552, "rev-vdW-DF2": 544, "PBEsol": 553}}, {"assignment": "Hf–O stretch of OH on Hf", "at": "O121", "coupling_percent": 4, "modes": 1, "harmonic_per_cm": {"r²SCAN+rVV10": 540, "rev-vdW-DF2": 517, "PBEsol": 513}, "bond_Å": {"r²SCAN+rVV10": 2.037, "rev-vdW-DF2": 2.05, "PBEsol": 2.049}, "force_constant_eV_per_Å2": 12.6}], "strongest_left_out_for_their_coupling": ["antisymmetric Hf–O stretch of OH on two Hf", "symmetric Hf–O stretch of OH on two Hf", "Hf–O stretch of OH on two Hf"], "positions_Å": "Hf97 -3.62 9.28 13.55; O109 -1.55 8.93 14.15; O115 -5.19 6.40 14.84; O116 1.07 10.07 14.84; H118 -4.68 7.15 15.24; H119 1.59 10.83 15.24; O121 -3.91 8.69 15.47; H124 -3.13 8.65 16.02"}, "after_the_step": {"moving_atoms": "Hf₃MoH₂O₆Cl", "modes_given": "14 of 39", "bands": [{"assignment": "O–H stretch of hydrogen-bonded OH on two Hf", "at": "O115", "modes": 1, "harmonic_per_cm": {"r²SCAN+rVV10": 3670, "rev-vdW-DF2": 3524, "PBEsol": 3495}, "with_anharmonicity_per_cm": 3469, "harmonic_with_D_per_cm": 2671, "bond_Å": {"r²SCAN+rVV10": 0.969, "rev-vdW-DF2": 0.981, "PBEsol": 0.983}, "force_constant_eV_per_Å2": 46.0, "hydrogen_bond": "2.10 Å from H to O"}, {"assignment": "O–H stretch of hydrogen-bonded OH on two Hf", "at": "O116", "modes": 1, "harmonic_per_cm": {"r²SCAN+rVV10": 3248, "rev-vdW-DF2": 3065, "PBEsol": 2797}, "with_anharmonicity_per_cm": 2975, "harmonic_with_D_per_cm": 2368, "bond_Å": {"r²SCAN+rVV10": 0.99, "rev-vdW-DF2": 1.005, "PBEsol": 1.022}, "force_constant_eV_per_Å2": 36.6, "hydrogen_bond": "1.78 Å from H to O"}, {"assignment": "bend of OH on two Hf", "at": "O116", "modes": 1, "harmonic_per_cm": {"r²SCAN+rVV10": 1027, "rev-vdW-DF2": 1026, "PBEsol": 1094}, "harmonic_with_D_per_cm": 746, "normal_intensity_km_per_mol": {"r²SCAN+rVV10": 1.2, "rev-vdW-DF2": 1.0, "PBEsol": 0.6}, "in_plane_intensity_km_per_mol": {"PBEsol": 110}}, {"assignment": "bend of OH on two Hf", "at": "O115", "modes": 1, "harmonic_per_cm": {"r²SCAN+rVV10": 883, "rev-vdW-DF2": 872, "PBEsol": 886}, "harmonic_with_D_per_cm": 646, "normal_intensity_km_per_mol": {"r²SCAN+rVV10": 6.3, "rev-vdW-DF2": 2.3, "PBEsol": 1.7}, "in_plane_intensity_km_per_mol": {"PBEsol": 180}}, {"assignment": "symmetric Mo–O stretch of O on Hf and Mo", "at": "O128", "modes": 1, "harmonic_per_cm": {"r²SCAN+rVV10": 877, "rev-vdW-DF2": 851, "PBEsol": 863}, "harmonic_with_D_per_cm": 877, "bond_Å": {"r²SCAN+rVV10": 1.762, "rev-vdW-DF2": 1.77, "PBEsol": 1.763}, "force_constant_eV_per_Å2": 33.3}, {"assignment": "antisymmetric Mo–O stretch of O on Hf and Mo", "at": "O121 O128 O129", "share_percent": 64, "mixed_with": "bend of OH on two Hf (22%)", "modes": 3, "harmonic_per_cm": {"r²SCAN+rVV10": 815, "rev-vdW-DF2": 808, "PBEsol": 852}, "range_per_cm": [804, 833], "by_field_per_cm": {"normal": 824, "in_plane": 815}, "bond_Å": {"r²SCAN+rVV10": 1.774, "rev-vdW-DF2": 1.784, "PBEsol": 1.777}, "force_constant_eV_per_Å2": 31.4}, {"assignment": "bend of OH on two Hf", "at": "O115", "modes": 1, "harmonic_per_cm": {"r²SCAN+rVV10": 592, "rev-vdW-DF2": 592, "PBEsol": 618}, "harmonic_with_D_per_cm": 444, "normal_intensity_km_per_mol": {"r²SCAN+rVV10": 13, "rev-vdW-DF2": 9.9, "PBEsol": 12}, "in_plane_intensity_km_per_mol": {"PBEsol": 85}}, {"assignment": "antisymmetric Hf–O stretch of O on three Hf and Mo", "at": "O109", "share_percent": 41, "mixed_with": "Hf–O stretch of O on Hf and Mo (24%); Mo–O stretch of O on three Hf and Mo (22%)", "coupling_percent": 5, "modes": 1, "harmonic_per_cm": {"r²SCAN+rVV10": 541, "rev-vdW-DF2": 524, "PBEsol": 526}, "harmonic_with_D_per_cm": 541, "normal_intensity_km_per_mol": {"r²SCAN+rVV10": 0.4, "rev-vdW-DF2": 0.9, "PBEsol": 1.0}, "bond_Å": {"r²SCAN+rVV10": 2.171, "rev-vdW-DF2": 2.169, "PBEsol": 2.169}, "force_constant_eV_per_Å2": 3.7}, {"assignment": "Hf–O stretch of O on Hf and Mo", "at": "O121", "share_percent": 43, "mixed_with": "antisymmetric Hf–O stretch of O on three Hf and Mo (28%); Mo–O stretch of O on three Hf and Mo (19%)", "modes": 1, "harmonic_per_cm": {"r²SCAN+rVV10": 509, "rev-vdW-DF2": 490, "PBEsol": 494}, "harmonic_with_D_per_cm": 511, "normal_intensity_km_per_mol": {"r²SCAN+rVV10": 15, "rev-vdW-DF2": 6.7, "PBEsol": 8.2}, "in_plane_intensity_km_per_mol": {"PBEsol": 140}, "bond_Å": {"r²SCAN+rVV10": 2.198, "rev-vdW-DF2": 2.214, "PBEsol": 2.197}, "force_constant_eV_per_Å2": 2.7}, {"assignment": "Mo–Cl stretch of Cl on Mo", "at": "Cl130", "share_percent": 43, "mixed_with": "Hf–O stretch of O on Hf and Mo (20%); Hf–O stretch of OH on two Hf (17%)", "coupling_percent": 7, "modes": 2, "harmonic_per_cm": {"r²SCAN+rVV10": 418, "rev-vdW-DF2": 404, "PBEsol": 414}, "range_per_cm": [406, 420], "harmonic_with_D_per_cm": 415, "bond_Å": {"r²SCAN+rVV10": 2.27, "rev-vdW-DF2": 2.274, "PBEsol": 2.262}, "force_constant_eV_per_Å2": 13.7}, {"assignment": "skeletal bend at Mo on Cl and four O", "at": "Mo127", "share_percent": 55, "mixed_with": "skeletal bend at Hf on seven O (33%)", "coupling_percent": 7, "modes": 1, "harmonic_per_cm": {"r²SCAN+rVV10": 306, "rev-vdW-DF2": 294, "PBEsol": 299}, "harmonic_with_D_per_cm": 305, "normal_intensity_km_per_mol": {"r²SCAN+rVV10": 0.1, "rev-vdW-DF2": 0.2, "PBEsol": 0.9}, "in_plane_intensity_km_per_mol": {"PBEsol": 0.4}}], "strongest_left_out_for_their_coupling": ["antisymmetric Hf–O stretch of O on three Hf and Mo", "antisymmetric Hf–O stretch of OH on two Hf", "Hf–O stretch of OH on two Hf", "symmetric Hf–O stretch of OH on two Hf", "Hf–O stretch of O on Hf and Mo"]}, "difference_spectrum": {"about": "r²SCAN+rVV10's harmonic spectrum of the moving groups alone, after the step less before, for a field along the normal, with Gaussian lines 20 cm⁻¹ wide at half height. These are its largest peaks above 1150 cm⁻¹ that come from the bands given, each as the km/mol of one line of the same height. A band that only shifts makes a loss beside a gain, though one of the two can be too low or too weak to be listed. Gases aren't included. Nor are any groups that were held, whose intensities can change by as much or more, as an adsorbate screens or turns them.", "peaks": [{"per_cm": 3809, "mostly": "O–H stretch of OH on Hf"}, {"per_cm": 3670, "mostly": "O–H stretch of hydrogen-bonded OH on two Hf"}, {"per_cm": 3248, "mostly": "O–H stretch of hydrogen-bonded OH on two Hf"}, {"per_cm": 3110, "mostly": "O–H stretch of hydrogen-bonded OH on two Hf"}], "held_groups": "By PBEsol's forces in fields of ±0.1 V/Å, and with each bond as a local mode, the held bonds' stretches' summed normal intensity goes from 62 to 48 km/mol for 3 O–H."}, "run_times": ["r²SCAN+rVV10 relaxation in VASP, after a rough warm-up in PBEsol, 4 runs (126 to 129 atoms): 1,325 to 7,788 s each on 32 vCPUs (AMD EPYC).", "r²SCAN+rVV10 force constants and dipole derivatives by finite differences in VASP, after a rough warm-up in PBEsol, 8 runs (126 to 129 atoms): 2,249 to 15,472 s each on 32 vCPUs (AMD EPYC, Intel Xeon).", "rev-vdW-DF2 relaxation in VASP, after a rough warm-up in PBEsol, 4 runs (126 to 129 atoms): 1,130 to 11,230 s each on 16 vCPUs (AMD EPYC).", "rev-vdW-DF2 force constants and dipole derivatives by finite differences in VASP, after a rough warm-up in PBEsol, 6 runs (126 to 129 atoms): 1,731 to 14,205 s each on 16 vCPUs (AMD EPYC, Intel Xeon).", "PBEsol relaxation in VASP, after a rough warm-up in PBEsol, 4 runs (126 to 129 atoms): 794 to 9,622 s each on 16 vCPUs (AMD EPYC).", "PBEsol force constants and dipole derivatives by finite differences in VASP, after a rough warm-up in PBEsol, 6 runs (126 to 129 atoms): 1,556 to 8,742 s each on 16 vCPUs (AMD EPYC, Intel Xeon).", "PBEsol Born charges by perturbation theory in VASP, after a rough warm-up in PBEsol, 2 runs (126 to 129 atoms): 8,111 to 9,593 s each on 16 vCPUs (AMD EPYC).", "PBEsol forces in two fields along the normal in VASP, after a rough warm-up in PBEsol, 2 runs (126 to 129 atoms): 695 to 1,963 s each on 16 vCPUs (AMD EPYC)."]}